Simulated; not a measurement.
{"formula": "Ca2TaN3", "space_group": "Cmc2_1", "property": "surface energy and band edges", "of": {"face": "(0 1 0)", "termination": "N, with Ca2Ta at 0.25 Å beneath it as cut"}, "method": {"name": "r²SCAN on a slab, with HSE06 for the band edges that are marked so", "program": "dft", "known_error": "In our tests on ten faces, ionisation energies were on average 0.4 eV off in HSE06 and 0.8 in r²SCAN, and up to 1.1 and 1.7 too low (MgO), and seven faces' affinities 0.3 and 0.4 eV off on average, and up to 0.9 and 1.2; the surface energy is untested."}, "notes": ["The band edges are the crystal's own, and leave out the face's states in the gap.", "The cut breaks 6.9 Ca–N (2.39 Å) and 3.4 Ta–N (2.00 Å) bonds per nm², for the two new faces together.", "The slab is bare and stoichiometric. A learned potential (PET-OMat) chose its cut and starting positions, from which r²SCAN relaxed it, with its middle held. A reconstruction may have been missed.", "The remaining notes are on the crystal's structure and ground state.", "The gap in r²SCAN is typically 20 to 30% too narrow, by our tests.", "With spin–orbit coupling a gap in r²SCAN is usually too narrow, so it needn't be nearer the real one than the gap without."], "values": {"surface_energy_J_per_m2": 1.46, "ionisation_energy_eV": 3.81, "electron_affinity_eV": 0.43, "ionisation_energy_hse06_eV": 4.23, "electron_affinity_hse06_eV": 0.2, "gap_at_face_eV": 1.26, "filled_surface_states_above_valence_top_eV": 0.3, "empty_surface_states_below_conduction_bottom_eV": 1.82, "tensile_surface_stress_averaged_over_directions_N_per_m": 1.1, "outer_atoms_move_out_from_slab_middle_A": {"N": 0.04}}, "structure": {"cell": {"a": 11.342, "b": 6.695, "c": 5.122}, "sites": [["Ca", "8b", 0.1648, 0.1637, 0], ["Ta", "4a", 0, 0.3408, 0.467], ["N", "4a", 0, 0.3747, 0.0877], ["N", "8b", 0.1428, 0.1914, 0.5249]], "relaxed_in": "r²SCAN", "starting_structure": "a calculated one from the Alexandria database", "slab": {"atoms": 72, "thickness_A": 20.1, "surface_cell": {"a": 5.12, "b": 11.34, "gamma": 90.0}}}, "ground_state": {"method": "r²SCAN", "program": "dft", "energy_above_hull_meV_per_atom": 0, "magnetic_order": "none"}, "notes_on_the_results": {"notes": ["The values leave out spin–orbit coupling, which takes the crystal's gap from 3.38 to 3.28 eV, and can move both band edges."]}, "run_times": {"this_property": ["The learned potential PET-OMat, first guess at the structure, which DFT may not use (12 atoms): 8 s on 4 vCPUs (Intel Xeon).", "The learned potential PET-OMat, screening and relaxations of candidate slabs, 4 runs (at most 128 atoms): from 55 s (1 face) to 7.5 min (13 faces) on 16 vCPUs, summing to 13 min.", "r²SCAN relaxation in a fixed cell, 6 runs (cell with vacuum): from 28 s (24 atoms, 12 k-points, 5 steps) to 2.4 min (48 atoms, 8 k-points, 5 steps) on 16 vCPUs, summing to 7.9 min.", "r²SCAN single point, 11 runs: from 8 s (12 atoms, 80 k-points) to 3.0 min (48 atoms, 8 k-points, cell with vacuum) on 4 vCPUs, summing to 8.8 min.", "r²SCAN single point, 5 runs: from 12 s (12 atoms, 1,053 k-points) to 89 s (36 atoms, 81 k-points, cell with vacuum) on 16 vCPUs, summing to 3.6 min.", "r²SCAN single point with band energies, 3 runs (cell with vacuum): from 67 s (36 atoms, 12 k-points, bands at 22 k-points) to 7.0 min (72 atoms, 8 k-points, bands at 18 k-points) on 16 vCPUs, summing to 9.3 min.", "r²SCAN single point with band energies, 2 runs (12 atoms, 36 k-points, bands at 1 k-point): 13 s each on 4 vCPUs (Intel Xeon).", "HSE06 single point with band energies (12 atoms, 36 k-points, bands at 4 k-points): 31 s on 16 vCPUs (AMD EPYC).", "HSE06 single point, 3 runs (6 k-points, cell with vacuum): from 90 s (24 atoms) to 6.4 min (48 atoms) on 16 vCPUs, summing to 11 min.", "Together these used 13 vCPU-hours.", "These runs were for 4 cuts of its faces together."]}}